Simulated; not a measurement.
{"formula": "SrNb2O3(PO4)2", "space_group": "R-3m", "property": "surface energy and band edges", "of": {"face": "(0 0 0 1)", "termination": "half a plane of Sr, with O at 0.17 Å beneath it as cut"}, "method": {"name": "r²SCAN on a slab, with HSE06 for the band edges that are marked so", "program": "dft", "known_error": "In our tests on ten faces, ionisation energies were on average 0.4 eV off in HSE06 and 0.8 in r²SCAN, and up to 1.1 and 1.7 too low (MgO), and seven faces' affinities 0.3 and 0.4 eV off on average, and up to 0.9 and 1.2; the surface energy is untested."}, "notes": ["The cut leaves half of one plane on each side, and a face that ends in a whole plane can have very different values.", "The cut breaks 24.9 Sr–O (2.73 to 3.05 Å) bonds per nm², for the two new faces together.", "The slab is bare and stoichiometric. A learned potential (PET-OMat) chose its cut and starting positions, from which r²SCAN relaxed it, with its middle held. A reconstruction may have been missed.", "The remaining notes are on the crystal's structure and ground state.", "The gap in r²SCAN is typically 20 to 30% too narrow, by our tests."], "caution": "Some of these results are doubtful; see the notes after them.", "structure": {"cell": {"a": 5.273, "c": 27.755}, "sites": [["Sr", "3a", 0, 0, 0], ["Nb", "6c", 0, 0, 0.127], ["P", "6c", 0, 0, 0.3934], ["O", "6c", 0, 0, 0.3394], ["O", "9d", 0.5, 0, 0.5], ["O", "18h", 0.1591, 0.8409, 0.5868]], "relaxed_in": "r²SCAN", "starting_structure": "a calculated one, made by putting other elements into a structure from the Materials Project or the Crystallography Open Database and relaxing it with the learned potential PET-OMat", "slab": {"atoms": 96, "thickness_A": 27.8, "surface_cell": {"a": 5.27, "b": 9.13, "gamma": 90.0}}}, "values": {"surface_energy_J_per_m2": null, "ionisation_energy_eV": 5.64, "electron_affinity_eV": 3.26, "ionisation_energy_hse06_eV": 6.44, "electron_affinity_hse06_eV": 3.05, "gap_at_face_eV": 2.38, "tensile_surface_stress_averaged_over_directions_N_per_m": -0.2, "outer_atoms_move_out_from_slab_middle_A": {"Sr": -0.32}}, "ground_state": {"method": "r²SCAN", "program": "dft", "energy_above_hull_meV_per_atom": 32, "magnetic_order": "none"}, "notes_on_the_results": {"notes": ["Relaxed in a learned potential, the crystal would itself distort in this face's cell. That may have lowered the surface energy by up to 0.09 J/m², so it isn't given as a value. The slab's free planes may have distorted too, so its other values are less sure.", "The surface energy isn't converged with thickness: a thinner slab gives 0.63 J/m²."]}, "run_times": {"this_property": ["The learned potential PET-OMat, first guess at the structure, which DFT may not use (16 atoms): 12 s on 4 vCPUs (Intel Xeon).", "The learned potential PET-OMat, screening and relaxations of candidate slabs, 4 runs (at most 128 atoms): from 6.8 min (1 face) to 20 min (13 faces) on 16 vCPUs (AMD EPYC), summing to 43 min.", "r²SCAN relaxation in a fixed cell, 6 runs (cell with vacuum): from 36 s (64 atoms, 8 k-points, 6 steps) to 9.3 min (160 atoms, 4 k-points, 15 steps) on 16 vCPUs (Intel Xeon), summing to 24 min.", "r²SCAN single point, 15 runs: from 18 s (64 atoms, 6 k-points, cell with vacuum) to 15 min (160 atoms, 36 k-points, cell with vacuum) on 16 vCPUs (Intel Xeon), summing to 42 min.", "r²SCAN single point, 5 runs: from 35 s (32 atoms, 28 k-points) to 98 s (32 atoms, 36 k-points) on 4 vCPUs (Intel Xeon), summing to 4.1 min.", "r²SCAN single point with band energies, 3 runs (cell with vacuum): from 1.7 min (96 atoms, 12 k-points, bands at 18 k-points) to 7.8 min (160 atoms, 4 k-points, bands at 14 k-points) on 16 vCPUs (Intel Xeon), summing to 15 min.", "r²SCAN single point with band energies, 2 runs (16 atoms, bands at 1 k-point): 18 s (49 k-points) and 18 s (32 k-points) on 4 vCPUs (Intel Xeon).", "HSE06 single point with band energies (16 atoms, 49 k-points, bands at 1 k-point): 19 s on 16 vCPUs (Intel Xeon).", "HSE06 single point (64 atoms, 6 k-points, cell with vacuum): 2.3 min on 16 vCPUs (Intel Xeon).", "Together these used 34 vCPU-hours.", "These runs were for 5 cuts of its faces together."]}}